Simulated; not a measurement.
{"formula": "Cs8Au5At", "space_group": "I-4", "property": "electric field gradients and quadrupole couplings", "method": {"name": "r²SCAN", "program": "dft", "known_error": "These runs use's own PAW data, which differ from the ground state's."}, "notes": ["The gradients are for atoms at rest. Vzz is the tensor's principal value of largest size. A coupling is the size of eQVzz/h, for the isotope's tabulated quadrupole moment Q (Stone, IAEA, INDC(NDS)-0833, 2021). A site's number counts its element's sites in the structure's order.", "Spin–orbit coupling is left out, which can move the gradients at and beside Au and At. In our tests it moved some heavy elements' by next to nothing, and Bi's in Bi₂Se₃ by over half.", "We haven't compared a gradient at At with measurement, so the known error doesn't cover it.", "The remaining notes are on the crystal's structure and ground state.", "Nearly all the compounds of At from which the hull is built are copies of like elements' compounds, so a missing competing phase is likelier than usual.", "Spin–orbit coupling, left out unless a result names it, is strong in At. In our r²SCAN tests it raised four astatides' formation energies by 0.2 eV per At atom, lowered KAtF₄'s by as much, and narrowed the astatides' gaps by up to 0.9 eV."], "caution": "Some of these results are doubtful; see the notes after them.", "structure": {"cell": {"a": 11.03, "c": 10.916}, "sites": [["Cs", "8g", 0.0751, 0.3183, 0.9396], ["Cs", "8g", 0.0761, 0.164, 0.3015], ["Au", "2a", 0, 0, 0], ["Au", "8g", 0.13, 0.2491, 0.6191], ["At", "2c", 0, 0.5, 0.25]], "relaxed_in": "r²SCAN", "starting_structure": "a guess, made by putting other elements into another crystal's structure, with its cell estimated from like compounds, by learned potentials and a fit to DFT's volumes"}, "values": {"sites": {"Cs1": {"Vzz_1e21_V_per_m2": -2.42, "asymmetry": 0.13, "isotope": "133Cs", "quadrupole_coupling_size_MHz": 0.201, "highest_NQR_line_MHz": 0.043}, "Cs2": {"Vzz_1e21_V_per_m2": -2.92, "asymmetry": 0.94, "isotope": "133Cs", "quadrupole_coupling_size_MHz": 0.242, "highest_NQR_line_MHz": 0.047}, "Au1": {"Vzz_1e21_V_per_m2": 3.28, "asymmetry": 0.0, "Vzz_axis": "along c", "isotope": "197Au", "quadrupole_coupling_size_MHz": 43.4, "highest_NQR_line_MHz": 21.7}, "Au2": {"Vzz_1e21_V_per_m2": 2.35, "asymmetry": 0.36, "Vzz_axis": "at 43° to its shortest bond (to Cs)", "isotope": "197Au", "quadrupole_coupling_size_MHz": 31.1, "highest_NQR_line_MHz": 15.9}, "At": {"Vzz_1e21_V_per_m2": 3.12, "asymmetry": 0.0}}}, "ground_state": {"method": "r²SCAN", "program": "dft", "energy_above_hull_meV_per_atom": 28, "magnetic_order": "none"}, "notes_on_the_results": {"notes": ["By Löwdin's projections in the DFT code, Au1's d orbitals hold 9.82 electrons, and dxy + dx²−y² − (dxz + dyz)/2 − dz² is 0.00, with z along the axis of Vzz; Au2's d orbitals hold 9.83 electrons, and dxy + dx²−y² − (dxz + dyz)/2 − dz² is 0.00, with z along the axis of Vzz. These counts move charge from anions to cations, so they compare only between sites with like neighbours, and to about 0.03 electron. A positive imbalance makes Vzz more positive, but uneven p orbitals, which aren't counted, often outweigh it.", "The gradient at Au1 and Au2 is less sure than the known error says. Those of linear gold(I) were 11 to 38% too small, and those of square-planar gold(III) up to 1.9 mm/s off, most of all where the measured one is near zero.", "At Cs1, Cs2 and At, a coarser mesh of k-points may change the gradient by up to a quarter, or by 0.04 × 10²¹ V/m² where it is small.", "Where the asymmetry is near 1, Vzz's sign and axis say little.", "The remaining notes are on the crystal's structure and ground state.", "The ground state's Fermi level lies about 0.2 eV above a gap of about 3.0 eV, with 2 electrons between them for every 14 atoms."]}, "run_times": {"this_property": ["r²SCAN single point with electric field gradients (14 atoms, 256 k-points): 3.4 min on 4 vCPUs (Intel Xeon).", "r²SCAN single point with electric field gradients on a coarser k-mesh as a check (14 atoms, 192 k-points): 41 s on 4 vCPUs (AMD EPYC).", "r²SCAN single point (14 atoms, 192 k-points): 61 s on 16 vCPUs (Intel Xeon).", "Together these used 32 vCPU-minutes."]}}